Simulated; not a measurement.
{"formula": "UO2(O2)·4H2O", "space_group": "C2/c", "property": "dielectric response", "method": {"name": "r²SCAN perturbation theory for the field, and r²SCAN+rVV10 finite displacements for the vibrations, at 0 K", "program": "dft", "known_error": "In our tests against measurements, in r²SCAN, electronic permittivities under 5, in transition metals' compounds, were typically 10% off (4 crystals), and static ones under 20 were 4% off (85, mostly measured at room temperature), but no tested crystal was molecular or hydrogen-bonded or had Pa or a heavier actinide."}, "notes": ["Harmonic stretches of bonds to H lie several per cent above the real ones.", "Any group that turns in the real crystal, and would add to the static permittivity, is held here in one orientation.", "The indices and the reflectance, at normal incidence, hold well below the gap and above the vibrations, and the polarisability is by Clausius and Mossotti's relation. A single permittivity is a mean over directions, and the single index and the reflectance follow from the mean electronic permittivity. The principal indices are listed lowest first, and the birefringence is their spread.", "Tensors have x along a and y in the plane of a and b, and a Born tensor is that of the atom at its site's listed position, with a row for each direction of the field. An element's sites are numbered in the structure's order.", "The listed frequencies are harmonic, at Γ and transverse, with each degenerate set given once. Stability away from Γ wasn't calculated.", "The values leave out spin–orbit coupling.", "The remaining notes are on the crystal's structure and ground state.", "Where empty 5f levels set the gap, that in r²SCAN+rVV10 can be far narrower than a hybrid functional's, and we haven't tested it against measurement.", "With spin–orbit coupling a gap in r²SCAN+rVV10 is usually too narrow, so it needn't be nearer the real one than the gap without."], "values": {"static_permittivity": 5.55, "electronic_permittivity": 2.82, "ionic_permittivity": 2.73, "refractive_index": 1.68, "principal_refractive_indices": [1.593, 1.621, 1.816], "birefringence": 0.224, "reflectance_below_the_gap": 0.064, "electronic_polarisability_Å3_per_formula_unit": 14.3, "static_permittivity_tensor": [[5.0, 0, -1.61], [0, 5.23, 0], [-1.61, 0, 6.42]], "electronic_permittivity_tensor": [[2.78, 0, -0.36], [0, 2.63, 0], [-0.36, 0, 3.06]], "born_charges_e": [{"site": "U", "mean": 4.98, "tensor": [[4.53, 0.18, -1.27], [-0.1, 4.76, 0.32], [-1.16, -0.47, 5.63]]}, {"site": "O1", "mean": -1.37, "tensor": [[-0.86, 0.38, 0.16], [0.36, -2.35, -0.52], [0.16, -0.58, -0.91]]}, {"site": "O2", "mean": -1.27, "tensor": [[-1.11, -0.28, 0.84], [-0.37, -0.81, -0.35], [0.82, -0.22, -1.89]]}, {"site": "O3", "mean": -1.25, "tensor": [[-1.2, -0.03, 0.02], [0.09, -1.32, -0.02], [0.09, -0.13, -1.23]]}, {"site": "O4", "mean": -1.28, "tensor": [[-1.72, -0.05, -0.24], [-0.09, -0.69, -0.07], [-0.24, -0.09, -1.45]]}, {"site": "H1", "mean": 0.63, "tensor": [[0.67, 0.41, 0.01], [0.53, 0.85, 0.14], [-0.08, 0.01, 0.36]]}, {"site": "H2", "mean": 0.65, "tensor": [[0.33, 0.33, 0.1], [0.24, 1.18, 0.33], [0.08, 0.43, 0.45]]}, {"site": "H3", "mean": 0.71, "tensor": [[1.37, -0.15, -0.46], [-0.08, 0.38, 0.06], [-0.25, 0.07, 0.37]]}, {"site": "H4", "mean": 0.7, "tensor": [[0.26, -0.04, 0.21], [0.02, 0.37, -0.06], [0, -0.1, 1.47]]}], "infrared_active_frequencies_cm-1": [60, 70, 107, 124, 125, 143, 165, 177, 195, 197, 208, 216, 240, 265, 271, 275, 288, 301, 330, 347, 371, 405, 435, 446, 565, 568, 588, 589, 675, 753, 811, 824, 839, 844, 860, 886, 938, 942, 985, 1619, 1652, 1674, 1699, 3131, 3166, 3196, 3205, 3365, 3389, 3509, 3514], "permittivity_that_each_adds": [0.0, 0.04, 0.06, 0.0, 0.04, 0.01, 0.07, 0.09, 0.02, 0.1, 0.06, 0.19, 0.39, 0.02, 0.16, 0.01, 0.07, 0.04, 0.53, 0.01, 0.17, 0.0, 0.03, 0.01, 0.0, 0.01, 0.0, 0.02, 0.04, 0.03, 0.04, 0.05, 0.05, 0.11, 0.01, 0.05, 0.0, 0.0, 0.0, 0.01, 0.0, 0.0, 0.0, 0.05, 0.0, 0.06, 0.0, 0.0, 0.03, 0.0, 0.01], "other_optical_frequencies_cm-1": [78, 79, 116, 121, 144, 170, 183, 184, 202, 212, 214, 251, 255, 295, 303, 329, 360, 414, 418, 440, 442, 547, 555, 595, 599, 673, 739, 812, 817, 840, 851, 908, 912, 926, 943, 946, 1641, 1661, 1665, 1695, 3131, 3156, 3196, 3200, 3382, 3383, 3514, 3519], "highest_polar_longitudinal_frequency_cm-1": 3554}, "measured": ["Measured: refractive index 1.68 (studtite, at 589 nm, greatest principal value).", "Measured: refractive index 1.533 (at 589 nm, least principal value)."], "structure": {"cell": {"a": 13.683, "b": 6.575, "c": 8.521, "beta": 123.87}, "sites": [["U", "4a", 0, 0, 0], ["O", "8f", 0.0167, 0.2564, 0.086], ["O", "8f", 0.0634, 0.1186, 0.8063], ["O", "8f", 0.1589, 0.4884, 0.955], ["O", "8f", 0.2084, 0.0621, 0.674], ["H", "8f", 0.0971, 0.4161, 0.4305], ["H", "8f", 0.1187, 0.3596, 0.8945], ["H", "8f", 0.2406, 0.4548, 0.3739], ["H", "8f", 0.2408, 0.4566, 0.1871]], "relaxed_in": "r²SCAN+rVV10", "starting_structure": "a calculated one from the Materials Project"}, "ground_state": {"method": "r²SCAN+rVV10", "program": "dft", "energy_above_hull_meV_per_atom": 18, "magnetic_order": "none"}, "notes_on_the_results": {"notes": ["Of the 2.73 that the ions add to the mean permittivity, 0.53 comes from the vibration at 330 cm⁻¹ (kinetic energy 91% O) and 0.39 from that at 240 cm⁻¹ (86% O and 13% U). The lowest vibration that adds 0.1 or more is at 197 cm⁻¹ (76% O and 16% U), and adds 0.10. The polar vibrations' mean frequency, weighted by what each adds and taken over inverse squares, is 258 cm⁻¹. That leaves out those under 107 cm⁻¹, which together add only 0.04.", "The lowest optical vibration's kinetic energy is 74% U and 24% O, and the highest one's 94% H.", "The structure's symmetry forbids piezoelectricity."]}, "run_times": {"this_property": ["r²SCAN+rVV10 finite-difference Γ-point phonons with their ground state (34 atoms, 48 k-points): 17 min on 16 vCPUs (AMD EPYC).", "r²SCAN DFPT permittivity and Born charges with their ground state (34 atoms, 48 k-points, 4×4×4 k-mesh for the field's response in a reduced basis): 2.8 min on 16 vCPUs (AMD EPYC).", "Together these used 5.4 vCPU-hours."]}}